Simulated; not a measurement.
{"formula": "ScNi4Cd", "space_group": "F-43m", "property": "optical response and colour of a metal", "method": {"name": "r²SCAN", "program": "dft", "known_error": "In our tests on 21 metals, its reflectance near 633 nm missed the measured one by 4 percentage points in the median, but by 19 to 28 in copper, TiN and AuAl₂, and in an earlier test by 38 in VN."}, "notes": ["The spectrum is that of independent particles, without local fields or spin–orbit coupling. The free electrons' damping isn't calculated, but taken as 0.1 eV. The transitions between bands are smeared by 0.1 eV, and their lifetimes, which would smooth peaks and dips, are left out.", "A reflectance is a flat surface's at normal incidence, and the colour is that of its mirror reflection in daylight. They and ε are means over polarisations. The film is free-standing and has that mean ε, and the sunlight is AM1.5G. The sphere is far smaller than the wavelength, and a value for a range is a mean over photon energy. The dip is the lowest clear local minimum from 390 to 750 nm, and its place is only rough.", "The lowest plasmon is taken as the first energy at which ε₁ rises through zero with an ε₂ under 2, or under 5 if that zero is sharp. The strongest peak of energy loss can lie far higher."], "values": {"unscreened_plasma_energy_of_free_electrons_eV": 3.84, "lowest_plasmon_eV": 7.97, "interband_onset_eV": null, "reflectance_percent": {"450 nm": 49, "550 nm": 59, "633 nm": 67, "650 nm": 70}, "permittivity_at_633_nm": {"ε1": -11, "ε2": 16}, "dip_in_reflectance": {"wavelength_nm": 410, "reflectance_percent": 43}, "interband_ε2": {"0.5 eV": 85, "0.75 eV": 75, "1 eV": 42, "1.25 eV": 44, "1.5 eV": 36, "2 eV": 15, "3 eV": 11, "5 eV": 8.4}, "plasmonic_quality_−ε1/ε2_at_633_nm": 0.73, "colour_CIELAB": {"L*": 81, "a*": 4, "b*": 10, "C*": 11}, "sunlight_absorbed_by_an_opaque_piece_percent": 36, "daylight_through_a_10_nm_film_percent": 31, "absorption_of_a_small_sphere_in_water_um2_per_um3": {"400 to 700 nm": 20, "700 to 1350 nm": 3.6}, "mean_interband_ε2_from_800_to_2500_nm": 57}, "structure": {"cell": {"a": 6.815}, "sites": [["Sc", "4a", 0, 0, 0], ["Ni", "16e", 0.6245, 0.6245, 0.6245], ["Cd", "4c", 0.25, 0.25, 0.25]], "relaxed_in": "r²SCAN", "starting_structure": "a calculated one from the Materials Project"}, "ground_state": {"method": "r²SCAN", "program": "dft", "energy_above_hull_meV_per_atom": 0, "magnetic_order": "none"}, "notes_on_the_results": {"notes": ["The mean ε₁ first rises through zero at 0.38 eV, but with an ε₂ of 67 that is too damped to count as a plasmon. The lowest zero that is sharp, or has little loss, is the plasmon at 7.97 eV.", "Up to 8 eV, the mean ε₂ of the transitions between bands has a local peak of 104 at 0.6 eV. It is already over 1 at 0.3 eV, the lowest energy that is looked at, so no onset is given. A clear window, in which it stays under 1 just above the plasmon, is looked for only where the plasmon lies under 5 eV.", "Between 0.5 and 5 eV, a small sphere of it in water absorbs with its most prominent peak at 2.89 eV, where its cross-section for each volume is 29 μm² per μm³ and ε is −1.4 + 10i. By 5 eV that cross-section has risen further, to 64. The sphere's plasmon needs ε₁ near −3.5 and a small ε₂."]}, "run_times": {"this_property": ["r²SCAN single point with independent-particle optics (6 atoms, 9×9×9 k-mesh, 51 empty bands): 2.1 min on 4 vCPUs (AMD EPYC)."]}}